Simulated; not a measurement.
{"formula": "RbHg2O2", "space_group": "P-1", "property": "band gap", "method": {"name": "HSE06, without phonons or spin–orbit coupling, but for the values that name the coupling", "program": "dft", "known_error": "In our tests on 150 semiconductors to which it gave 1 to 4 eV, HSE06 missed the measured gap by 0.3 eV on average, and was up to about 1 eV too narrow in ionic ones."}, "notes": ["The change that spin–orbit coupling makes to the gap is from HSE06 made self-consistent with it.", "Coordinates of k are in the reciprocal axes of the conventional cell."], "values": {"band_gap_eV": 2.55, "gap_type": "indirect", "valence_top_at": "zone-boundary point k = (0.5, 0, −0.5)", "conduction_bottom_at": "zone-boundary point k = (0, 0, 0.5)", "least_direct_gap_eV": 2.78, "least_direct_gap_at": "zone-boundary point k = (0.5, 0.5, 0)", "band_gap_with_spin_orbit_eV": 2.53, "least_direct_gap_with_spin_orbit_eV": 2.77}, "structure": {"cell": {"a": 5.976, "b": 6.11, "c": 7.064, "alpha": 71.61, "beta": 87.96, "gamma": 68.82}, "sites": [["Rb", "2i", 0.1914, 0.1647, 0.0635], ["Hg", "2i", 0.1478, 0.1947, 0.5464], ["Hg", "2i", 0.4121, 0.6273, 0.6222], ["O", "2i", 0.0379, 0.5365, 0.7041], ["O", "2i", 0.3291, 0.8884, 0.7835]], "relaxed_in": "r²SCAN", "starting_structure": "a calculated one from the Alexandria database"}, "ground_state": {"method": "r²SCAN", "program": "dft", "energy_above_hull_meV_per_atom": 43, "band_gap_eV": 1.82, "band_gap_with_spin_orbit_eV": 1.8, "magnetic_order": "none"}, "run_times": {"this_property": ["HSE06 single point with band energies, 2 runs (10 atoms): 11 s (18 k-points, bands at 3 k-points) and 32 s (48 k-points, bands at 7 k-points) on 16 vCPUs (Intel Xeon).", "HSE06+SOC single point with band energies (10 atoms, 18 k-points, bands at 3 k-points): 39 s on 16 vCPUs (AMD EPYC).", "Together these used 22 vCPU-minutes."]}}